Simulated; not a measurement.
{"formula": "Ag3Ga2", "space_group": "Pnma", "property": "plasma frequency and Fermi velocity", "method": {"name": "r²SCAN", "program": "The DFT code and BoltzTraP2 26.3.1", "known_error": "In our tests on 28 metals, its plasma frequencies missed the measured ones by 13% in the median and were mostly too high, most of all in the magnets Fe and FeSn, at 1.7 and 2.6 times the measured."}, "notes": ["BoltzTraP2 interpolated the bands from 1836 irreducible k-points. The sums over the Fermi surface are at 300 K, without spin–orbit coupling. The plasma frequency is Drude's, unscreened. All electrons are taken to have one mean free path λ, which isn't calculated. Correlations that make electrons heavier are left out."], "caution": "The crystal's structure or ground state is in some doubt; see the notes after the results.", "values": {"plasma_frequency_eV": 5.56, "rms_fermi_velocity_1e5_m_per_s": 8.37, "resistivity_times_mean_free_path_1e-16_ohm_m2": 14.3, "lowest_plasma_frequency_eV": 4.72, "highest_plasma_frequency_eV": 6.43, "resistivity_times_mean_free_path_along_best_axis_1e-16_ohm_m2": 10.2, "resistivity_times_mean_free_path_along_worst_axis_1e-16_ohm_m2": 19.9}, "structure": {"cell": {"a": 10.903, "b": 2.856, "c": 11.307}, "sites": [["Ag", "4c", 0.0317, 0.25, 0.1085], ["Ag", "4c", 0.1791, 0.25, 0.7711], ["Ag", "4c", 0.4034, 0.25, 0.0619], ["Ga", "4c", 0.2892, 0.25, 0.4807], ["Ga", "4c", 0.4227, 0.25, 0.8108]], "relaxed_in": "r²SCAN", "starting_structure": "a calculated one from the Alexandria database"}, "ground_state": {"method": "r²SCAN", "program": "dft", "energy_above_hull_meV_per_atom": 75, "magnetic_order": "none"}, "notes_on_the_results": {"notes": ["The plasma frequency is 6.43 eV along b, 5.40 along a and 4.72 along c, with a root mean square of 5.56. On their own k-mesh, these sums have 0.30 states per eV and atom at the Fermi level.", "The resistivity times λ is 10.2 × 10⁻¹⁶ Ω m² along b, 16.3 along a and 19.9 along c, with a harmonic mean of 14.3.", "The remaining notes are on the crystal's structure and ground state.", "The crystal's relaxation moved far from the starting structure.", "Started from a learned potential's guess instead, DFT relaxes the crystal into another form, with space group Pnma and 17.34 Å³ per atom, which is 30 meV per atom lower, and which the energy above the hull doesn't count."]}, "run_times": {"this_property": ["r²SCAN single point with band energies, 13 runs (20 atoms, 126 k-points): from 27 s (bands at 48 k-points) to 2.0 min (bands at 320 k-points) on 16 vCPUs, summing to 15 min.", "BoltzTraP2, band interpolation and Boltzmann transport, 5 runs (20 atoms, 10 bands): from 8 s (48 irreducible k-points) to 26 s (1,836 irreducible k-points) on 4 vCPUs (AMD EPYC), summing to 66 s.", "Together these used 4.1 vCPU-hours."]}}